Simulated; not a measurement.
{"formula": "AgCuCdGeSe4", "space_group": "I-4", "property": "point defect", "of": {"defect": "Se vacancy"}, "method": {"name": "HSE06 supercell at one k-point, with the atoms held where r²SCAN+rVV10 left them after a search in PBEsol, and corrected for its size", "program": "VASP 6.6.1, with our DFT code for the band gap and the permittivities, and pydefect 0.10.1 for the correction", "known_error": "Seven anion vacancies' levels were 0.5 eV from measured ones on average."}, "notes": ["Only the nearest neighbours are listed, so longer bonds may be left out.", "The remaining notes are on the crystal's structure and ground state.", "r²SCAN+rVV10 puts Cu's and Ag's filled d levels too high, so such a compound's gap is typically 0.6 to 1.1 eV too narrow, and can close."], "caution": "Some of these results are doubtful; see the notes after them.", "values": {"host_band_gap_eV": 0.81, "stable_charges": [0], "transition_levels": []}, "structure": {"cell": {"a": 5.863, "c": 11.303}, "sites": [["Ag", "2a", 0, 0, 0], ["Cu", "2b", 0, 0, 0.5], ["Cd", "2c", 0, 0.5, 0.25], ["Ge", "2d", 0, 0.5, 0.75], ["Se", "8g", 0.2134, 0.2544, 0.6222]], "relaxed_in": "r²SCAN+rVV10", "starting_structure": "a calculated one from the Open Quantum Materials Database"}, "ground_state": {"method": "r²SCAN+rVV10", "program": "our DFT code", "energy_above_hull_meV_per_atom": 13, "magnetic_order": "none"}, "notes_on_the_results": {"notes": ["Charges from +2 to −2 were calculated, in a supercell of 48 atoms whose images lie 10.9 Å apart. There, at one mean-value k-point, away from Γ, VASP relaxed 14 defect structures with PBEsol, and then, with r²SCAN+rVV10, the best at each charge that the defect held. A relaxation stops, often at its first step in the second functional, once it is predicted to gain under 4 meV more in the first or 8 meV in the second, and that gain is counted. One that runs out of steps may have up to 50 meV left. The size correction (after Kumagai and Oba) uses a static permittivity of 11.8 to 12.9 by axis, from our DFT code's perturbation theory with r²SCAN. That functional gives this crystal a direct gap of only 0.16 eV, so the permittivity is a rough one, from a coarse k-mesh that avoids the points of high symmetry.", "VASP then ran HSE06 on two of the defect's structures and on the perfect cell, with the atoms held. Those are the states that were stable in r²SCAN or might become so, and the hybrid hasn't tested any other charge. The valence-band top is the perfect cell's highest level, moved by r²SCAN's step from its k-point to the true top, and the gap of 0.8 eV is HSE06's by our DFT code.", "The defect is neutral at every Fermi level, with no level found in the gap. No positive state was found to be stable in the gap. No negative state was found to be stable in the gap (though the crossing (0/−1) lies only 0.45 eV inside the conduction band).", "Counting from the valence-band top, the study from r²SCAN+rVV10's energies, in the same gap, has no level in the gap.", "At a charge of 0, one Ag atom nearby moves 1.1 Å towards the site, and then has 1 Ge at 2.68 Å, 3 Se at 2.81 to 2.99 Å and 1 Cd at 2.93 Å."]}, "run_times": {"this_property": ["Our DFT code, r²SCAN single point, 2 runs (8 atoms): 11 s (4×4×4 k-mesh) and 22 s (200 k-points) on 4 vCPUs (AMD EPYC).", "Our DFT code, r²SCAN single point with band energies, 3 runs (8 atoms): from 16 s (128 k-points, bands at 3 k-points) to 35 s (128 k-points, bands at 97 k-points) on 4 vCPUs (AMD EPYC), summing to 67 s.", "Our DFT code, HSE06 single point with band energies, 2 runs (8 atoms, 75 k-points): 71 s (bands at 3 k-points) and 2.5 min (bands at 1 k-point) on 16 vCPUs.", "Our DFT code, HSE06 single point (8 atoms, 75 k-points): 42 s on 16 vCPUs (AMD EPYC).", "Our DFT code, r²SCAN DFPT permittivity and Born charges with their ground state (8 atoms, 4×4×4 k-mesh): 3.6 min on 16 vCPUs (AMD EPYC).", "Our DFT code, r²SCAN DFPT Γ-point phonons with their ground state (8 atoms, 4×4×4 k-mesh): 11 min on 16 vCPUs (AMD EPYC).", "pydefect, finite-size charge corrections, 15 runs: 2 to 3 s each on 4 vCPUs, summing to 34 s.", "Its runs, timed or not, include those on the perfect crystal, and the semilocal search for the defect's structures."]}}